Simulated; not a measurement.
{"formula": "Rb2MoSe4", "space_group": "Pnma", "property": "infrared spectrum", "method": {"name": "r²SCAN+rVV10, from the harmonic vibrations at Γ and the Born charges, with the response to a field in r²SCAN", "program": "dft", "known_error": "In our tests of r²SCAN on 200 measured infrared and Raman lines of 41 crystals, half of the frequencies were within 1.6% and nine in ten within 7%, soft ones worst, but no intensity was compared with a measurement."}, "notes": ["By symmetry, the optical modes are 13Ag + 8B1g + 13B2g + 8B3g, seen in Raman spectra alone; 12B1u + 7B2u + 12B3u, seen in infrared spectra alone; and 8Au, seen in neither.", "Only a few kinds of bond are examined in naming a mode's motion, so it may also stretch others.", "The lines are at their harmonic, transverse frequencies. Stability away from Γ wasn't calculated. Intensities are areas, averaged over directions and for a mole of the formula as it's written. A relative one has the largest as 100, and is null where symmetry forbids the line. Brackets give the direction of the field that is absorbed. Only the main shares of the kinetic energy are given.", "The remaining notes are on the crystal's structure and ground state.", "The gap in r²SCAN+rVV10 is typically 20 to 30% too narrow, by our tests."], "caution": "Some of these results are doubtful; see the notes after them.", "structure": {"cell": {"a": 9.979, "b": 7.208, "c": 12.709}, "sites": [["Rb", "4c", 0.0454, 0.25, 0.1583], ["Rb", "4c", 0.3393, 0.25, 0.889], ["Mo", "4c", 0.249, 0.25, 0.5732], ["Se", "4c", 0.2133, 0.25, 0.3934], ["Se", "4c", 0.477, 0.25, 0.6131], ["Se", "8d", 0.1477, 0.5074, 0.6454]], "relaxed_in": "r²SCAN+rVV10", "starting_structure": "a calculated one from the Materials Project"}, "values": {"infrared_active_lines": 31, "strongest_line_cm-1": 350, "its_intensity_km_per_mol": 217, "total_intensity_km_per_mol": 746, "highest_polar_longitudinal_frequency_cm-1": 368, "lines": [{"frequency_cm-1": 21, "symmetry": "Ag", "relative_intensity": null, "raman_active": true, "kinetic_energy": "Se 64%, Rb 26%"}, {"frequency_cm-1": 25, "symmetry": "Au", "relative_intensity": null, "raman_active": false, "kinetic_energy": "Se 62%, Rb 22%, Mo 16%", "motion": "shifts MoSe₄ groups"}, {"frequency_cm-1": 25, "symmetry": "B1g", "relative_intensity": null, "raman_active": true, "kinetic_energy": "Se 71%", "motion": "shifts MoSe₄ groups"}, {"frequency_cm-1": 29, "symmetry": "B3g", "relative_intensity": null, "raman_active": true, "kinetic_energy": "Se 90%", "motion": "turns MoSe₄ groups"}, {"frequency_cm-1": 29, "symmetry": "B1u (∥ c)", "relative_intensity": 0, "raman_active": false, "kinetic_energy": "Se 53%, Rb 31%, Mo 16%", "motion": "shifts MoSe₄ groups"}, {"frequency_cm-1": 30, "symmetry": "B2u (∥ b)", "relative_intensity": 0, "raman_active": false, "kinetic_energy": "Se 91%", "motion": "turns MoSe₄ groups"}, {"frequency_cm-1": 31, "symmetry": "B2g", "relative_intensity": null, "raman_active": true, "kinetic_energy": "Se 61%, Rb 35%"}, {"frequency_cm-1": 33, "symmetry": "B3g", "relative_intensity": null, "raman_active": true, "kinetic_energy": "Se 58%, Rb 24%, Mo 17%", "motion": "shifts MoSe₄ groups"}, {"frequency_cm-1": 38, "symmetry": "B1g", "relative_intensity": null, "raman_active": true, "kinetic_energy": "Se 75%, Rb 22%", "motion": "turns MoSe₄ groups"}, {"frequency_cm-1": 40, "symmetry": "Au", "relative_intensity": null, "raman_active": false, "kinetic_energy": "Se 76%, Rb 24%", "motion": "turns MoSe₄ groups"}, {"frequency_cm-1": 42, "symmetry": "Ag", "relative_intensity": null, "raman_active": true, "kinetic_energy": "Se 56%, Rb 28%, Mo 16%", "motion": "shifts MoSe₄ groups"}, {"frequency_cm-1": 45, "symmetry": "B2g", "relative_intensity": null, "raman_active": true, "kinetic_energy": "Se 62%, Mo 21%, Rb 17%", "motion": "shifts MoSe₄ groups"}, {"frequency_cm-1": 47, "symmetry": "B3u (∥ a)", "relative_intensity": 0, "raman_active": false, "kinetic_energy": "Se 63%, Rb 30%"}, {"frequency_cm-1": 49, "symmetry": "Au", "relative_intensity": null, "raman_active": false, "kinetic_energy": "Se 87%", "motion": "turns MoSe₄ groups"}, {"frequency_cm-1": 50, "symmetry": "Ag", "relative_intensity": null, "raman_active": true, "kinetic_energy": "Se 53%, Rb 40%"}, {"frequency_cm-1": 52, "symmetry": "B1u (∥ c)", "relative_intensity": 3, "raman_active": false, "kinetic_energy": "Se 82%, Rb 17%", "motion": "turns MoSe₄ groups"}, {"frequency_cm-1": 53, "symmetry": "B2g", "relative_intensity": null, "raman_active": true, "kinetic_energy": "Se 45%, Rb 42%"}, {"frequency_cm-1": 53, "symmetry": "B2u (∥ b)", "relative_intensity": 0, "raman_active": false, "kinetic_energy": "Se 72%, Rb 28%", "motion": "turns MoSe₄ groups"}, {"frequency_cm-1": 53, "symmetry": "B3g", "relative_intensity": null, "raman_active": true, "kinetic_energy": "Se 84%", "motion": "turns MoSe₄ groups"}, {"frequency_cm-1": 54, "symmetry": "B1g", "relative_intensity": null, "raman_active": true, "kinetic_energy": "Rb 66%, Se 34%"}, {"frequency_cm-1": 54, "symmetry": "B3u (∥ a)", "relative_intensity": 2, "raman_active": false, "kinetic_energy": "Rb 81%, Se 15%"}, {"frequency_cm-1": 58, "symmetry": "B1u (∥ c)", "relative_intensity": 5, "raman_active": false, "kinetic_energy": "Rb 85%"}, {"frequency_cm-1": 59, "symmetry": "B3u (∥ a)", "relative_intensity": 0, "raman_active": false, "kinetic_energy": "Se 78%", "motion": "shifts MoSe₄ groups"}, {"frequency_cm-1": 61, "symmetry": "B1g", "relative_intensity": null, "raman_active": true, "kinetic_energy": "Se 77%, Rb 21%", "motion": "turns MoSe₄ groups"}, {"frequency_cm-1": 63, "symmetry": "B2g", "relative_intensity": null, "raman_active": true, "kinetic_energy": "Rb 76%, Se 23%"}, {"frequency_cm-1": 63, "symmetry": "Au", "relative_intensity": null, "raman_active": false, "kinetic_energy": "Rb 75%, Se 24%"}, {"frequency_cm-1": 63, "symmetry": "Ag", "relative_intensity": null, "raman_active": true, "kinetic_energy": "Rb 61%, Se 32%"}, {"frequency_cm-1": 64, "symmetry": "B3g", "relative_intensity": null, "raman_active": true, "kinetic_energy": "Rb 72%, Se 27%"}, {"frequency_cm-1": 66, "symmetry": "Ag", "relative_intensity": null, "raman_active": true, "kinetic_energy": "Rb 90%"}, {"frequency_cm-1": 67, "symmetry": "B2u (∥ b)", "relative_intensity": 8, "raman_active": false, "kinetic_energy": "Rb 66%, Se 32%"}, {"frequency_cm-1": 68, "symmetry": "B3g", "relative_intensity": null, "raman_active": true, "kinetic_energy": "Rb 71%, Se 23%"}, {"frequency_cm-1": 71, "symmetry": "B3u (∥ a)", "relative_intensity": 4, "raman_active": false, "kinetic_energy": "Rb 88%"}, {"frequency_cm-1": 72, "symmetry": "B2g", "relative_intensity": null, "raman_active": true, "kinetic_energy": "Rb 65%, Se 28%"}, {"frequency_cm-1": 72, "symmetry": "B2u (∥ b)", "relative_intensity": 17, "raman_active": false, "kinetic_energy": "Rb 63%, Se 31%"}, {"frequency_cm-1": 73, "symmetry": "B1u (∥ c)", "relative_intensity": 2, "raman_active": false, "kinetic_energy": "Rb 82%, Se 15%"}, {"frequency_cm-1": 74, "symmetry": "Au", "relative_intensity": null, "raman_active": false, "kinetic_energy": "Rb 62%, Se 31%"}, {"frequency_cm-1": 76, "symmetry": "B1g", "relative_intensity": null, "raman_active": true, "kinetic_energy": "Rb 70%, Se 26%"}, {"frequency_cm-1": 76, "symmetry": "B3u (∥ a)", "relative_intensity": 6, "raman_active": false, "kinetic_energy": "Rb 72%, Se 27%"}, {"frequency_cm-1": 83, "symmetry": "Ag", "relative_intensity": null, "raman_active": true, "kinetic_energy": "Rb 72%, Se 22%"}, {"frequency_cm-1": 84, "symmetry": "B1u (∥ c)", "relative_intensity": 9, "raman_active": false, "kinetic_energy": "Rb 67%, Se 28%"}, {"frequency_cm-1": 85, "symmetry": "B2g", "relative_intensity": null, "raman_active": true, "kinetic_energy": "Rb 83%, Se 17%"}, {"frequency_cm-1": 86, "symmetry": "Ag", "relative_intensity": null, "raman_active": true, "kinetic_energy": "Rb 50%, Se 48%"}, {"frequency_cm-1": 91, "symmetry": "B2g", "relative_intensity": null, "raman_active": true, "kinetic_energy": "Rb 57%, Se 42%"}, {"frequency_cm-1": 97, "symmetry": "B3u (∥ a)", "relative_intensity": 14, "raman_active": false, "kinetic_energy": "Rb 61%, Se 28%"}, {"frequency_cm-1": 97, "symmetry": "B1u (∥ c)", "relative_intensity": 3, "raman_active": false, "kinetic_energy": "Rb 71%, Se 22%"}, {"frequency_cm-1": 103, "symmetry": "Au", "relative_intensity": null, "raman_active": false, "kinetic_energy": "Se 96%", "motion": "bends MoSe₄ groups"}, {"frequency_cm-1": 105, "symmetry": "B2u (∥ b)", "relative_intensity": 0, "raman_active": false, "kinetic_energy": "Se 95%", "motion": "bends MoSe₄ groups"}, {"frequency_cm-1": 105, "symmetry": "B1g", "relative_intensity": null, "raman_active": true, "kinetic_energy": "Se 93%", "motion": "bends MoSe₄ groups"}, {"frequency_cm-1": 107, "symmetry": "B3g", "relative_intensity": null, "raman_active": true, "kinetic_energy": "Se 93%", "motion": "bends MoSe₄ groups"}, {"frequency_cm-1": 111, "symmetry": "B1u (∥ c)", "relative_intensity": 0, "raman_active": false, "kinetic_energy": "Se 89%", "motion": "bends MoSe₄ groups"}, {"frequency_cm-1": 112, "symmetry": "B3u (∥ a)", "relative_intensity": 0, "raman_active": false, "kinetic_energy": "Se 81%, Rb 19%", "motion": "bends MoSe₄ groups"}, {"frequency_cm-1": 115, "symmetry": "B2g", "relative_intensity": null, "raman_active": true, "kinetic_energy": "Se 78%, Rb 21%", "motion": "bends MoSe₄ groups"}, {"frequency_cm-1": 118, "symmetry": "Ag", "relative_intensity": null, "raman_active": true, "kinetic_energy": "Se 70%, Rb 29%", "motion": "bends MoSe₄ groups"}, {"frequency_cm-1": 121, "symmetry": "Au", "relative_intensity": null, "raman_active": false, "kinetic_energy": "Se 82%, Mo 17%", "motion": "bends MoSe₄ groups"}, {"frequency_cm-1": 121, "symmetry": "B1g", "relative_intensity": null, "raman_active": true, "kinetic_energy": "Se 81%, Mo 19%", "motion": "bends MoSe₄ groups"}, {"frequency_cm-1": 121, "symmetry": "B2u (∥ b)", "relative_intensity": 1, "raman_active": false, "kinetic_energy": "Se 82%, Mo 18%", "motion": "bends MoSe₄ groups"}, {"frequency_cm-1": 122, "symmetry": "B3g", "relative_intensity": null, "raman_active": true, "kinetic_energy": "Se 82%, Mo 18%", "motion": "bends MoSe₄ groups"}, {"frequency_cm-1": 123, "symmetry": "B2g", "relative_intensity": null, "raman_active": true, "kinetic_energy": "Se 80%, Mo 18%", "motion": "bends MoSe₄ groups"}, {"frequency_cm-1": 124, "symmetry": "Ag", "relative_intensity": null, "raman_active": true, "kinetic_energy": "Se 79%, Mo 18%", "motion": "bends MoSe₄ groups"}, {"frequency_cm-1": 124, "symmetry": "B3u (∥ a)", "relative_intensity": 1, "raman_active": false, "kinetic_energy": "Se 81%, Mo 17%", "motion": "bends MoSe₄ groups"}, {"frequency_cm-1": 125, "symmetry": "B1u (∥ c)", "relative_intensity": 4, "raman_active": false, "kinetic_energy": "Se 79%, Mo 18%", "motion": "bends MoSe₄ groups"}, {"frequency_cm-1": 129, "symmetry": "Ag", "relative_intensity": null, "raman_active": true, "kinetic_energy": "Se 87%", "motion": "bends MoSe₄ groups"}, {"frequency_cm-1": 130, "symmetry": "B3u (∥ a)", "relative_intensity": 0, "raman_active": false, "kinetic_energy": "Se 79%", "motion": "bends MoSe₄ groups"}, {"frequency_cm-1": 131, "symmetry": "B1u (∥ c)", "relative_intensity": 0, "raman_active": false, "kinetic_energy": "Se 82%", "motion": "bends MoSe₄ groups"}, {"frequency_cm-1": 131, "symmetry": "B2g", "relative_intensity": null, "raman_active": true, "kinetic_energy": "Se 80%, Mo 16%", "motion": "bends MoSe₄ groups"}, {"frequency_cm-1": 273, "symmetry": "B2g", "relative_intensity": null, "raman_active": true, "kinetic_energy": "Se 99%", "motion": "stretches Mo–Se symmetrically"}, {"frequency_cm-1": 274, "symmetry": "B3u (∥ a)", "relative_intensity": 1, "raman_active": false, "kinetic_energy": "Se 99%", "motion": "stretches Mo–Se symmetrically"}, {"frequency_cm-1": 274, "symmetry": "B1u (∥ c)", "relative_intensity": 0, "raman_active": false, "kinetic_energy": "Se 99%", "motion": "stretches Mo–Se symmetrically"}, {"frequency_cm-1": 274, "symmetry": "Ag", "relative_intensity": null, "raman_active": true, "kinetic_energy": "Se 99%", "motion": "stretches Mo–Se symmetrically"}, {"frequency_cm-1": 348, "symmetry": "B3u (∥ a)", "relative_intensity": 81, "raman_active": false, "kinetic_energy": "Mo 59%, Se 41%", "motion": "stretches Mo–Se antisymmetrically"}, {"frequency_cm-1": 348, "symmetry": "B1g", "relative_intensity": null, "raman_active": true, "kinetic_energy": "Mo 58%, Se 42%", "motion": "stretches Mo–Se antisymmetrically"}, {"frequency_cm-1": 349, "symmetry": "Ag", "relative_intensity": null, "raman_active": true, "kinetic_energy": "Mo 59%, Se 41%", "motion": "stretches Mo–Se antisymmetrically"}, {"frequency_cm-1": 350, "symmetry": "B2u (∥ b)", "relative_intensity": 100, "raman_active": false, "kinetic_energy": "Mo 58%, Se 42%", "motion": "stretches Mo–Se antisymmetrically"}, {"frequency_cm-1": 351, "symmetry": "B2g", "relative_intensity": null, "raman_active": true, "kinetic_energy": "Mo 59%, Se 41%", "motion": "stretches Mo–Se antisymmetrically"}, {"frequency_cm-1": 352, "symmetry": "B3g", "relative_intensity": null, "raman_active": true, "kinetic_energy": "Mo 58%, Se 42%", "motion": "stretches Mo–Se antisymmetrically"}, {"frequency_cm-1": 354, "symmetry": "B1u (∥ c)", "relative_intensity": 23, "raman_active": false, "kinetic_energy": "Mo 59%, Se 41%", "motion": "stretches Mo–Se antisymmetrically"}, {"frequency_cm-1": 354, "symmetry": "Au", "relative_intensity": null, "raman_active": false, "kinetic_energy": "Mo 58%, Se 42%", "motion": "stretches Mo–Se antisymmetrically"}, {"frequency_cm-1": 354, "symmetry": "Ag", "relative_intensity": null, "raman_active": true, "kinetic_energy": "Mo 59%, Se 41%", "motion": "stretches Mo–Se antisymmetrically"}, {"frequency_cm-1": 357, "symmetry": "B1u (∥ c)", "relative_intensity": 54, "raman_active": false, "kinetic_energy": "Mo 58%, Se 42%", "motion": "stretches Mo–Se antisymmetrically"}, {"frequency_cm-1": 361, "symmetry": "B2g", "relative_intensity": null, "raman_active": true, "kinetic_energy": "Mo 57%, Se 43%", "motion": "stretches Mo–Se antisymmetrically"}, {"frequency_cm-1": 367, "symmetry": "B3u (∥ a)", "relative_intensity": 1, "raman_active": false, "kinetic_energy": "Mo 57%, Se 43%", "motion": "stretches Mo–Se antisymmetrically"}]}, "ground_state": {"method": "r²SCAN+rVV10", "program": "dft", "energy_above_hull_meV_per_atom": 0, "magnetic_order": "none"}, "notes_on_the_results": {"notes": ["The second strongest line, at 348 cm⁻¹, is 81% as strong as the strongest, so a small error could make them change places.", "The Born charges, as means over directions and each element's atoms, are 1.29 for Rb, 2.41 for Mo and −1.24 for Se. A line's dipole needn't follow from the mean Born charges, since their principal values run from −2.98 to −0.29 for Se."]}, "run_times": {"this_property": ["r²SCAN+rVV10 finite-difference Γ-point phonons with their ground state (28 atoms, 36 k-points): 18 min on 16 vCPUs (Intel Xeon).", "r²SCAN DFPT permittivity and Born charges with their ground state (28 atoms, 36 k-points, further k-points of its own for the field's response): 4.0 min on 16 vCPUs (Intel Xeon).", "Together these used 6.0 vCPU-hours."]}}